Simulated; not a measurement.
{"formula": "BaMo3O10", "space_group": "P2_1/c", "property": "electronic permittivity and Born charges", "method": {"name": "HSE06 perturbation theory, with the ions held, on the structure from r²SCAN", "program": "dft", "known_error": "In our tests of HSE06 on 19 crystals without moments, the electronic permittivity was typically 2% from the measured one, and at worst 35% too low."}, "notes": ["The indices and the reflectance, at normal incidence, hold well below the gap and above the vibrations, and the polarisability is by Clausius and Mossotti's relation. A single permittivity is a mean over directions, and the single index and the reflectance follow from the mean electronic permittivity. The principal indices are listed lowest first, and the birefringence is their spread.", "Tensors have x along a and y in the plane of a and b, and a Born tensor is that of the atom at its site's listed position, with a row for each direction of the field. An element's sites are numbered in the structure's order.", "The structure's stability wasn't tested in HSE06.", "The remaining notes are on the crystal's structure and ground state.", "The gap in r²SCAN is typically 20 to 30% too narrow, by our tests."], "structure": {"cell": {"a": 7.063, "b": 7.571, "c": 15.136, "beta": 106.34}, "sites": [["Ba", "4e", 0.1779, 0.1276, 0.3165], ["Mo", "4e", 0.2817, 0.1371, 0.6002], ["Mo", "4e", 0.3296, 0.6474, 0.6348], ["Mo", "4e", 0.3479, 0.6276, 0.4148], ["O", "4e", 0.1068, 0.1468, 0.6607], ["O", "4e", 0.111, 0.6113, 0.6617], ["O", "4e", 0.1464, 0.1297, 0.4877], ["O", "4e", 0.189, 0.6153, 0.3066], ["O", "4e", 0.1961, 0.636, 0.4909], ["O", "4e", 0.3439, 0.6127, 0.1195], ["O", "4e", 0.3663, 0.1205, 0.1149], ["O", "4e", 0.4318, 0.1128, 0.929], ["O", "4e", 0.4332, 0.6394, 0.9157], ["O", "4e", 0.4953, 0.135, 0.7577]], "relaxed_in": "r²SCAN", "starting_structure": "a calculated one from the Materials Project"}, "values": {"electronic_permittivity": 4.11, "refractive_index": 2.03, "principal_refractive_indices": [1.91, 2.036, 2.128], "birefringence": 0.217, "reflectance_below_the_gap": 0.115, "electronic_polarisability_Å3_per_formula_unit": 23.6, "electronic_permittivity_tensor": [[3.75, 0, -0.2], [0, 4.53, 0], [-0.2, 0, 4.05]], "born_charges_e": [{"site": "Ba", "mean": 3.18, "tensor": [[3.15, 0.03, -0.12], [0.03, 2.82, 0.11], [0.16, 0.12, 3.58]]}, {"site": "Mo1", "mean": 6.22, "tensor": [[5.06, 0.56, -0.2], [1.31, 8.21, -0.16], [-0.4, -0.27, 5.38]]}, {"site": "Mo2", "mean": 6.2, "tensor": [[4.53, 0.16, -0.97], [-0.54, 8.04, 0.03], [0.36, -0.15, 6.03]]}, {"site": "Mo3", "mean": 4.91, "tensor": [[4.41, 0.26, -0.21], [0.13, 5.19, -0.52], [-1.41, -0.61, 5.13]]}, {"site": "O1", "mean": -1.84, "tensor": [[-2.54, 0, 1.17], [-0.11, -1.26, -0.03], [0.97, -0.08, -1.73]]}, {"site": "O2", "mean": -1.7, "tensor": [[-3.03, -0.33, 0.65], [-0.32, -1.05, 0.23], [0.48, 0.15, -1.02]]}, {"site": "O3", "mean": -1.59, "tensor": [[-0.82, -0.04, -0.62], [-0.13, -0.89, -0.29], [-0.28, -0.13, -3.06]]}, {"site": "O4", "mean": -1.66, "tensor": [[-1.42, -0.04, -1.05], [-0.06, -0.73, -0.1], [-1.02, -0.05, -2.84]]}, {"site": "O5", "mean": -2.11, "tensor": [[-1.81, 0.11, 1.37], [0.2, -0.88, -0.07], [1.41, -0.06, -3.63]]}, {"site": "O6", "mean": -2.96, "tensor": [[-0.74, -0.2, 0.02], [-0.1, -7.19, -0.88], [-0.09, -0.52, -0.97]]}, {"site": "O7", "mean": -2.48, "tensor": [[-1.71, 0.64, 0.25], [0.59, -4.82, 0.47], [0.41, 0.06, -0.93]]}, {"site": "O8", "mean": -2.14, "tensor": [[-1.8, -0.64, 0.2], [-0.87, -2.97, -0.01], [0.15, -0.01, -1.63]]}, {"site": "O9", "mean": -2.15, "tensor": [[-2.32, 0.92, 0.07], [1.08, -3.26, -0.34], [0.56, -0.64, -0.89]]}, {"site": "O10", "mean": -1.88, "tensor": [[-0.97, 0.03, -0.57], [-0.19, -1.23, -0.14], [-1.3, -0.05, -3.43]]}]}, "ground_state": {"method": "r²SCAN", "program": "dft", "energy_above_hull_meV_per_atom": 6, "magnetic_order": "none"}, "notes_on_the_results": {"notes": ["The remaining notes are on the crystal's structure and ground state.", "The crystal's relaxation began in space group P2_1 with 56 atoms in the primitive cell, and ended within 0.03 Å of the higher symmetry of space group P2_1/c."]}, "run_times": {"this_property": ["HSE06 single point (56 atoms, 9 k-points): 79 s on 16 vCPUs (AMD EPYC).", "HSE06 DFPT permittivity and Born charges with their ground state (56 atoms, 9 k-points): 25 min on 32 vCPUs (AMD EPYC).", "Together these used 14 vCPU-hours."]}}